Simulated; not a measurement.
{"formula": "RbNaInCl3", "space_group": "P2_1/m", "property": "orbital make-up of the electronic states", "method": {"name": "r²SCAN+rVV10, with Löwdin's projections of the states", "program": "our DFT code", "known_error": "In our tests on 61 crystals, our DFT code and VASP agreed within 0.05 eV on a centre and 1 point on a share nine times in ten, but another choice of orbitals often changes a share by 10 to 60% of itself, and typically moves a centre by 0.1 eV, or by 0.3 for an early metal's d and 0.7 for a metal's p."}, "notes": ["Our DFT code projects the states on free atoms' orbitals, made orthogonal by Löwdin's method, and our own script averages over energy, so counts and shares are approximate.", "A shell's centre is the mean energy of the middle 80% of its filled states, over all its element's atoms, and its marks are the means around their 10% and 90% points. Its count includes its share of the bonds, so a formally empty shell has one too.", "Energies are from the valence-band top, and states are counted down to −17 eV. A shell may have gaps between its marks, so its centre is a mean and needn't be a level. Weight in a distant band can pull a mark far out, and the centre too.", "The shares of the highest filled and the lowest empty state are means over any states that are degenerate with them. Those within 0.3 eV can differ, since a flatter band nearby can outweigh that state.", "The rest of the states lies in shells that aren't named, such as most elements' outer s, or in no orbital, as between the atoms. Most metals' empty p shells aren't projected on, so their neighbours' counts and shares take in part of that weight.", "These states are calculated without spin–orbit coupling, which would split In 5p and Rb 4p.", "The remaining notes are on the crystal's structure and ground state.", "The gap of a halide in r²SCAN+rVV10 is typically 25 to 35% too narrow, by our tests."], "structure": {"cell": {"a": 9.127, "b": 4.294, "c": 10.066, "beta": 93.13}, "sites": [["Rb", "2e", 0.1391, 0.25, 0.1803], ["Na", "2e", 0.1425, 0.25, 0.589], ["In", "2e", 0.6139, 0.25, 0.1765], ["Cl", "2e", 0.139, 0.25, 0.8547], ["Cl", "2e", 0.6161, 0.25, 0.9076], ["Cl", "2e", 0.841, 0.25, 0.5649]], "relaxed_in": "r²SCAN+rVV10", "starting_structure": "a calculated one from the Alexandria database"}, "values": {"filled_shells": {"Rb 4p": {"electrons_per_atom": 6.0, "centre_eV": -9.84, "lower_mark_eV": -9.9, "upper_mark_eV": -9.8}, "In 5s": {"electrons_per_atom": 1.8, "centre_eV": -2.04, "lower_mark_eV": -4.5, "upper_mark_eV": 0.0}, "In 5p": {"electrons_per_atom": 0.9, "centre_eV": null, "lower_mark_eV": null, "upper_mark_eV": -0.1}, "Cl 3p": {"electrons_per_atom": 5.7, "centre_eV": -2.33, "lower_mark_eV": -3.4, "upper_mark_eV": -1.6}}, "shares_within_0.3_eV_of_the_valence_band_top_percent": {"In 5s": 49, "Cl 3p": 38, "In 5p": 11, "the rest": 2}, "shares_within_0.3_eV_of_the_conduction_band_bottom_percent": {"In 5p": 68, "Cl 3p": 9, "In 5s": 2, "the rest": 21}, "shares_of_the_highest_filled_state_percent": {"In 5s": 43, "Cl 3p": 41, "In 5p": 13, "the rest": 3}, "shares_of_the_lowest_empty_state_percent": {"In 5p": 64, "Cl 3p": 4, "In 5s": 2, "the rest": 29}}, "ground_state": {"method": "r²SCAN+rVV10", "program": "our DFT code", "energy_above_hull_meV_per_atom": 111, "magnetic_order": "none"}, "notes_on_the_results": {"notes": ["Part of In 5p lies far down, among the s bands, which pull its lower mark down to −14.8 eV, and can pull its centre too, which comes out at −4.05 eV, so neither is given as a value.", "The highest energy at which Rb 4p holds most of the states is −9.70 eV, and the next band begins 5.05 eV above that."]}, "run_times": {"this_property": ["Our DFT code, r²SCAN+rVV10 single point with density of states (12 atoms, 54 k-points, 468-point k-mesh for the density of states): 41 s on 16 vCPUs (Intel Xeon)."]}}